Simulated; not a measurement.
{"formula": "Rb3YNp2Se6", "space_group": "C2/m", "property": "band gap", "method": {"name": "HSE06, without phonons or spin–orbit coupling", "program": "dft", "known_error": "We have no test on such magnets, and in our tests on four magnetic dioxides of actinides HSE06 missed the measured gap by 0.3 eV on average."}, "notes": ["The least direct gap is taken within one spin.", "HSE06 with spin–orbit coupling isn't set up here for magnets.", "Spin–orbit coupling, which is left out, splits a partly filled f shell, and may change this gap markedly.", "Coordinates of k are in the reciprocal axes of the conventional cell.", "The remaining notes are on the crystal's structure and ground state.", "A partly filled 5f shell has several states in r²SCAN, and a calculation can end in one that is up to 0.1 eV per atom above the lowest, with another gap and another ranking of the magnetic orders.", "The ground state's moments on neptunium are the spins alone, without the orbital moments that spin–orbit coupling brings. The real moments on neptunium, and their order, may be quite different, or they may vanish.", "r²SCAN puts the filled 5f levels of neptunium too high and the empty ones too low, so the real gap may be much wider than r²SCAN's.", "r²SCAN+rVV10 can choose the wrong magnetic order, or give one to a crystal that really has none."], "structure": {"cell": {"a": 7.421, "b": 12.868, "c": 8.282, "beta": 107.5}, "sites": [["Rb", "2a", 0, 0, 0], ["Rb", "4g", 0, 0.3321, 0], ["Y", "2d", 0, 0.5, 0.5], ["Np", "4h", 0, 0.1662, 0.5], ["Se", "4i", 0.2398, 0, 0.7009], ["Se", "8j", 0.2301, 0.3367, 0.7002]], "relaxed_in": "r²SCAN+rVV10", "starting_structure": "a calculated one from the Alexandria database"}, "values": {"band_gap_eV": 1.67, "gap_type": "indirect", "valence_top_at": "Γ", "conduction_bottom_at": "zone-boundary point k = (0, 1, 0)", "least_direct_gap_eV": 1.91, "least_direct_gap_at": "zone-boundary point k = (0, 1, 0)", "band_gap_with_spin_orbit_eV": null}, "ground_state": {"method": "r²SCAN+rVV10", "program": "dft", "energy_above_hull_meV_per_atom": 1, "band_gap_eV": 0.84, "magnetic_order": "ferromagnetic"}, "notes_on_the_results": {"notes": ["Both edges belong to the majority spin."]}, "run_times": {"this_property": ["HSE06 single point with band energies, with its SCF unconverged, 2 runs (12 atoms, 3×3×3 k-mesh, bands at 5 k-points, spin-polarised): 1.8 to 3.3 min each on 16 vCPUs (Intel Xeon).", "PBEsol+U single point, 2 runs (12 atoms, 8 k-points, spin-polarised): 28 to 60 s each on 4 vCPUs (Intel Xeon).", "PBEsol+U search for the lowest filling of the orbitals (12 atoms, 8 k-points, spin-polarised, light settings): 4.7 min on 4 vCPUs (Intel Xeon).", "HSE06 single point with band energies (12 atoms, 3×3×3 k-mesh, bands at 5 k-points, spin-polarised): 13 min on 16 vCPUs (Intel Xeon).", "Together these used 5.3 vCPU-hours."]}}